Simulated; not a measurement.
{"formula": "Cr6BC3", "space_group": "Amm2", "property": "altermagnetism and spin splitting", "method": {"name": "r²SCAN", "program": "dft", "known_error": "Its classing of a given order agreed with a second analysis for all 137 antiferromagnets in our tests, so it is as sure as the calculated order and structure."}, "notes": ["The remaining notes are on the crystal's structure and ground state.", "r²SCAN puts the magnetic metals Cr, Fe and Co too low in energy beside many of their compounds, so one that has been made can seem unstable, most of all where that element is among its competing phases.", "r²SCAN can give a metal moments that are too large, or that the real one lacks, and can choose the wrong order."], "values": {"is_altermagnet": false, "largest_spin_moment_within_a_sphere_μB": 1.18}, "structure": {"cell": {"a": 7.039, "b": 2.846, "c": 9.208}, "sites": [["Cr", "2a", 0, 0, 0], ["Cr", "2b", 0.5, 0, 0.1888], ["Cr", "4c", 0.1847, 0, 0.7232], ["Cr", "4c", 0.3154, 0, 0.4433], ["B", "2a", 0, 0, 0.3393], ["C", "2b", 0.5, 0, 0.8299], ["C", "4c", 0.2587, 0, 0.085]], "relaxed_in": "r²SCAN", "starting_structure": "a calculated one from the Materials Project"}, "ground_state": {"method": "r²SCAN", "program": "dft", "energy_above_hull_meV_per_atom": 41, "magnetic_order": "antiferromagnetic"}, "notes_on_the_results": {"notes": ["In the calculated order, spins are parallel out to 2.60 Å, and opposed in all of the Cr3–Cr4 pairs at 2.64 Å and in all of the Cr2–Cr3 pairs at 2.66 Å. An element's sites are numbered as they come in the structure. The real crystal's pattern can be another.", "It isn't an altermagnet, since a translation takes one spin's atoms to the other's, which makes the two spins' bands the same at every k-point. None of the orders that were searched is one."]}}